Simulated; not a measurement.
{"series": "dissociative adsorption, as the face changes (reaction: Zn(C₂H₅)₂(g) → ZnC₂H₅* + C₂H₅*; crystal: GaN; cover of the other sites: none)", "what_changes": "the face", "about": "These values are gathered from the members' own records, and the series may have further members that aren't given here. A pair of members is compared in the methods that have both. The methods disagree on it if two put it in opposite orders, each by more than any stated margin, and it's otherwise too close to tell if one is within that margin. Signs are counted likewise. A percentage is null where the mean size is within the margin. Agreement between methods doesn't show that they're right.", "quantities": [{"quantity": "the largest rise on the whole way from the reactants to the products, any desorption included, in eV", "methods_and_checks": ["Plane-wave PAW DFT on slabs in the DFT code, with no zero-point terms. A learned potential proposed the structures, r²SCAN+rVV10 converged them, and any other method is a single point on those. This sort of step missed our check against measurements. Against 3 measured activation energies of hydrides' and HCl's sticking on Si(001) and Ge(001), with zero-point terms added and the lowest of our mechanisms for each, r²SCAN+rVV10 was off by 0.33 eV on average (98% of their mean size), and too low in each. On the same structures the error was 0.26 eV (77%) in HSE06-D3(BJ), 0.21 eV (62%) in rev-vdW-DF2, 0.19 eV (57%) in RPBE. An apparent activation energy of sticking is only a rough measure of the saddle's energy from the gas. RPBE has no dispersion term, so can put a state that dispersion binds, as it does a large adsorbed molecule, far too high. The methods' agreement is therefore also counted without it."], "members": [{"member": "(000-1)-2×2 with metal adatoms, at an adatom and the nearest rest atom (bare Ga and bare N)", "note": "No saddle was found.", "r²SCAN+rVV10": 0.0}, {"member": "(0001)-2×2 with metal adatoms, at an adatom and the nearest rest atom (bare Ga and bare Ga)", "note": "No saddle was found. Its own record lists a doubt.", "r²SCAN+rVV10": 0.0}, {"member": "(10-10), at two bonded surface atoms (bare Ga and bare N)", "note": "No saddle was found.", "r²SCAN+rVV10": 0.0}]}, {"quantity": "the reaction energy, in eV", "methods_and_checks": ["Plane-wave PAW DFT on slabs in the DFT code, with no zero-point terms. A learned potential proposed the structures, r²SCAN+rVV10 converged them, and any other method is a single point on those. This sort of step missed our check against measurements. Against 3 measured activation energies of hydrides' and HCl's sticking on Si(001) and Ge(001), with zero-point terms added and the lowest of our mechanisms for each, r²SCAN+rVV10 was off by 0.33 eV on average (98% of their mean size), and too low in each. On the same structures the error was 0.26 eV (77%) in HSE06-D3(BJ), 0.21 eV (62%) in rev-vdW-DF2, 0.19 eV (57%) in RPBE. An apparent activation energy of sticking is only a rough measure of the saddle's energy from the gas. RPBE has no dispersion term, so can put a state that dispersion binds, as it does a large adsorbed molecule, far too high. The methods' agreement is therefore also counted without it."], "members": [{"member": "(000-1)-2×2 with metal adatoms, at an adatom and the nearest rest atom (bare Ga and bare N)", "r²SCAN+rVV10": -3.8, "HSE06-D3(BJ)": -4.09, "rev-vdW-DF2": -3.35, "RPBE": -2.44}, {"member": "(0001)-2×2 with metal adatoms, at an adatom and the nearest rest atom (bare Ga and bare Ga)", "note": "Other bonds changed too, so its value isn't this step's."}, {"member": "(10-10), at two bonded surface atoms (bare Ga and bare N)", "note": "In RPBE another of its products lies lower.", "r²SCAN+rVV10": -2.86, "HSE06-D3(BJ)": -2.97, "rev-vdW-DF2": -2.49, "RPBE": -1.31, "ωB97M-V": -2.89}], "agreement": {"margin": 0.03, "all methods but RPBE": {"on_each_member's_sign": {"agree": 2, "disagree": 0}, "on_each_pair's_order": {"agree": 1, "disagree": 0}}, "all methods": {"on_each_member's_sign": {"agree": 2, "disagree": 0}, "on_each_pair's_order": {"agree": 1, "disagree": 0}}, "HSE06-D3(BJ) against r²SCAN+rVV10": {"on_each_member's_sign": {"agree": 2, "disagree": 0}, "on_each_pair's_order": {"agree": 1, "disagree": 0}, "mean_difference": -0.2, "mean_absolute_difference_as_percent_of_the_mean_size": 6.0, "mean_absolute_difference_in_changes_between_members_as_percent_of_their_mean_size": 19.1}, "rev-vdW-DF2 against r²SCAN+rVV10": {"on_each_member's_sign": {"agree": 2, "disagree": 0}, "on_each_pair's_order": {"agree": 1, "disagree": 0}, "mean_difference": 0.41, "mean_absolute_difference_as_percent_of_the_mean_size": 12.3, "mean_absolute_difference_in_changes_between_members_as_percent_of_their_mean_size": 8.5}, "RPBE against r²SCAN+rVV10": {"on_each_member's_sign": {"agree": 2, "disagree": 0}, "on_each_pair's_order": {"agree": 1, "disagree": 0}, "mean_difference": 1.45, "mean_absolute_difference_as_percent_of_the_mean_size": 43.7, "mean_absolute_difference_in_changes_between_members_as_percent_of_their_mean_size": 20.2}}}]}